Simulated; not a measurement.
{"formula": "Sc3Ni2Al4", "space_group": "P-6", "property": "orbital make-up of the electronic states", "method": {"name": "r²SCAN, with Löwdin's projections of the states", "program": "our DFT code", "known_error": "In our tests on 61 crystals, our DFT code and VASP agreed within 0.05 eV on a centre and 1 point on a share nine times in ten, but another choice of orbitals often changes a share by 10 to 60% of itself, and typically moves a centre by 0.1 eV, or by 0.3 for an early metal's d and 0.7 for a metal's p."}, "notes": ["Our DFT code projects the states on free atoms' orbitals, made orthogonal by Löwdin's method, and our own script averages over energy, so counts and shares are approximate.", "A shell's centre is the mean energy of the middle 80% of its filled states, over all its element's atoms, and its marks are the means around their 10% and 90% points. Its count includes its share of the bonds, so a formally empty shell has one too.", "Energies are from the Fermi level, and states are counted down to −12 eV, or −17 for Sc 3d and Al 3p. A shell may have gaps between its marks, so its centre is a mean and needn't be a level. Weight in a distant band can pull a mark far out, and the centre too.", "Densities of states are of both spins, and are converged to about 5%, except beside narrow peaks and in dips. Those at the Fermi level are averaged over about 0.1 eV, so beside a steep edge they take in its tail.", "The rest of the states lies in shells that aren't named, such as most elements' outer s, or in no orbital, as between the atoms. Most metals' empty p shells aren't projected on, so their neighbours' counts and shares take in part of that weight.", "The d shell of Sc is wide enough to take in part of the neighbours' states, so its weight in the filled states and at the Fermi level can be too high."], "values": {"filled_shells": {"Sc 3d": {"electrons_per_atom": 1.9, "centre_eV": -1.93, "lower_mark_eV": -4.7, "upper_mark_eV": -0.4}, "Ni 3d": {"electrons_per_atom": 8.9, "centre_eV": -2.21, "lower_mark_eV": -3.1, "upper_mark_eV": -1.3}, "Al 3p": {"electrons_per_atom": 2.4, "centre_eV": -2.87, "lower_mark_eV": -6.3, "upper_mark_eV": -0.6}}, "states_at_the_fermi_level_per_eV_per_atom": 0.3, "mean_states_per_eV_per_atom_in_ranges_from_the_fermi_level": {"−1.5 to 0 eV": 0.65, "−0.3 to 0 eV": 0.38, "0 to 0.3 eV": 0.26, "0 to 1.5 eV": 0.56}, "shares_at_the_fermi_level_percent": {"Sc 3d": 46, "Al 3p": 26, "Ni 3d": 15, "the rest": 13}, "states_at_the_fermi_level_per_eV_per_atom_of_its_element": {"Sc 3d": 0.41, "Ni 3d": 0.2, "Al 3p": 0.18}}, "structure": {"cell": {"a": 7.101, "c": 3.412}, "sites": [["Sc", "3j", 0.0274, 0.4161, 0], ["Ni", "1a", 0, 0, 0], ["Ni", "1d", "1/3", "2/3", 0.5], ["Al", "1f", "2/3", "1/3", 0.5], ["Al", "3k", 0.2482, 0.2454, 0.5]], "relaxed_in": "r²SCAN", "starting_structure": "a calculated one, made by putting other elements into a structure from the Materials Project or the Crystallography Open Database and relaxing it with the learned potential PET-OMat"}, "ground_state": {"method": "r²SCAN", "program": "our DFT code", "energy_above_hull_meV_per_atom": 12, "magnetic_order": "none"}, "notes_on_the_results": {"notes": ["Within 1.5 eV of the Fermi level the density of states, per eV and atom and averaged over about 0.1 eV, is highest (0.89) at −1.40 eV. Within 1.5 eV of the Fermi level it is lowest (0.25) at +0.15 eV."]}, "run_times": {"this_property": ["Our DFT code, r²SCAN single point with density of states (9 atoms, 360 k-points, 2,299-point k-mesh for the density of states): 20 s on 16 vCPUs (AMD EPYC)."]}}